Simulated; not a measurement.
{"formula": "La2AtBr5", "space_group": "Pm", "property": "spin–orbit splittings at the band edges", "method": {"name": "r²SCAN with spin–orbit coupling", "program": "dft", "known_error": "In our tests on 11 semiconductors with no atom heavier than tellurium, r²SCAN's split-off energies were typically 5% under the measured ones (in Carrier and Wei, arXiv:cond-mat/0403409), while its gaps are usually too narrow, and its spin splittings have had only one test against measurement (Sakano et al., arXiv:1205.3005)."}, "notes": ["The bands, and so the gap, were made self-consistent with spin–orbit coupling, with no atom moved.", "Coordinates of k are in the reciprocal axes of the conventional cell.", "The remaining notes are on the crystal's structure and ground state.", "Nearly all the compounds of At from which the hull is built are copies of like elements' compounds, so a missing competing phase is likelier than usual.", "Spin–orbit coupling, left out unless a result names it, is strong in At. In our r²SCAN tests it raised four astatides' formation energies by 0.2 eV per At atom, lowered KAtF₄'s by as much, and narrowed the astatides' gaps by up to 0.9 eV.", "The gap of a halide in r²SCAN+rVV10 is typically 25 to 35% too narrow, by our tests.", "With spin–orbit coupling a gap in r²SCAN+rVV10 is usually too narrow, so it needn't be nearer the real one than the gap without."], "values": {"r²SCAN_gap_without_the_coupling_eV": 3.04, "r²SCAN_gap_with_the_coupling_eV": 2.51, "valence_top_at": "near k = (0, 0.01, 0)", "conduction_bottom_at": "near k = (0, 0.46, 0)", "valence_spin_splitting_meV": 2, "valence_spin_splitting_coefficient_α_eV_Å": 0.12, "conduction_spin_splitting_meV": 1, "conduction_spin_splitting_coefficient_α_eV_Å": "under 0.05"}, "structure": {"cell": {"a": 7.896, "b": 4.532, "c": 8.208, "beta": 117}, "sites": [["La", "1a", 0, 0, 0], ["La", "1b", 0.342, 0.5, 0.6676], ["At", "1a", 0.4178, 0, 0.4026], ["Br", "1a", 0.0633, 0, 0.6292], ["Br", "1a", 0.5783, 0, 0.9394], ["Br", "1b", 0.2718, 0.5, 0.0094], ["Br", "1b", 0.7733, 0.5, 0.7396], ["Br", "1b", 0.9733, 0.5, 0.2477]], "relaxed_in": "r²SCAN+rVV10", "starting_structure": "a guess, made by putting other elements into another crystal's structure, with its cell estimated from like compounds, by learned potentials and a fit to DFT's volumes"}, "ground_state": {"method": "r²SCAN+rVV10", "program": "dft", "energy_above_hull_meV_per_atom": 14, "magnetic_order": "none"}, "notes_on_the_results": {"notes": ["Without the coupling, the valence edge at Γ has three levels within 230 meV. With it, the second pair of levels there lies 142 meV lower than the first, and the third 1.31 eV lower. The closest fit to one threefold level has a split-off energy of 1.23 eV. That doesn't count as a value, since without the coupling another level lies 764 meV lower, and the coupling here may be strong enough to mingle the two.", "Without the coupling, the conduction edge isn't a threefold level that lies clear of the other bands, so it gets no split-off energy.", "Spins at the valence edge: the band's two branches lie 1.7 meV apart. The edge lies 0.007 Å⁻¹ from Γ, where time reversal makes them meet, and under 1 meV higher than the band there. Near Γ they part by 2αk, with a linear coefficient α of 0.12 eV Å along [0 1 0] and next to nothing across it. The spins keep mostly to one axis, along [1 0 −1]. Their component along it makes up 100% of their squared length, with each direction of k weighted by its splitting squared. Rashba's pattern makes up 50% of the spins' squared length, with the same weights.", "Spins at the conduction edge: the band's two branches lie within 1 meV of each other. Near the zone-boundary point k = (0, 0.5, 0) they have no splitting that is linear in k, or one with a coefficient under 0.05 eV Å. The fit gives about 0.012, which is too small to be resolved here."]}, "run_times": {"this_property": ["r²SCAN single point, 2 runs (8 atoms): 16 s (45 k-points) and 54 s (144 k-points) on 4 vCPUs (Intel Xeon).", "r²SCAN single point with band energies, 2 runs (8 atoms, 45 k-points): 32 s (bands at 13 k-points) and 81 s (bands at 96 k-points) on 4 vCPUs (Intel Xeon).", "r²SCAN+SOC single point with band energies (8 atoms, 45 k-points, with a search for the band edges over many further k-points): 5.0 min on 16 vCPUs (Intel Xeon).", "Together these used 92 vCPU-minutes."]}}